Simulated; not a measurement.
{"fragment": "CCHCH2CCCHC", "formula": "C7H4", "face": "Ir(111)", "about": "Part of a network of reactions for the thermal atomic layer deposition of Ir on itself. The slab was cut from the crystal at rev-vdW-DF2's lattice (a = 3.859 Å), and is 11.1 Å thick, with its lowest 67% of atoms held. In rev-vdW-DF2's tests of this slab with Cl, CO and an adatom, a finer k-mesh than the energies' moved an energy of adsorption by up to 0.02 eV (1.0%), a wider cell (where the site was the same) by 0.05 eV (2.3%), and more held layers by 0.06 eV (2.9%), where the percentages are of those energies' mean size.", "method": "Plane-wave PAW DFT. rev-vdW-DF2 made the structures and vibrations, from starts that learned potentials proposed, and r²SCAN+rVV10, optB88-vdW and RPBE are single points on those structures. optB88-vdW is close kin to rev-vdW-DF2, so their agreement shows little, and RPBE has no dispersion, so it binds large fragments too weakly. A star marks what is adsorbed. Each fragment is alone in its cell on a clean face, where a film that grows is crowded and rough. Energies are electronic, with no zero-point energy unless they say so. The slab is Ir96, with its lowest 64 atoms held, in a cell of 1.03 nm² by 27.5 Å, with a dipole correction. Its k-mesh is 2×2 shifted for structures and 3×3 shifted for energies, which are extrapolated from a Gaussian smearing of 0.2 eV. Each energy had a search for lower electronic states. rev-vdW-DF2's also tested for a magnet, and the other methods have spin only where it found one. Free molecules and solids were relaxed in rev-vdW-DF2 too, in cells and meshes of their own, and each method has one cutoff for them and the slab. Atoms count as bonded within 1.22 times the sum of their covalent radii plus 0.1 Å, and hollows of different stacking aren't told apart. Wavenumbers are with the slab held still, so by the reduced mass the stretch of a bond to one of its atoms is too low, by up to about half where that atom is much the lighter.", "search": "The learned potential PET-MAD relaxed 112 starts, which were made by docking it at random sites. It then tried 96 changes to the lowest. Another learned potential relaxed 144 more starts. DFT relaxed 5 of the proposed structures.", "known_errors": ["Against 9 binding energies of H, O and small molecules on Ru, Rh and Ir, derived from measurements, the mean absolute error was 0.33 eV (29% of the mean size) in rev-vdW-DF2, 0.49 (43%) in r²SCAN+rVV10, 0.33 (29%) in optB88-vdW and 0.29 (25%) in RPBE. In rev-vdW-DF2, all of them were too strong. RPBE's error is mostly that of NH₃ and two alkanes, which it binds too weakly or not at all. In rev-vdW-DF2, 7 differences between them of over 0.2 eV (0.61 on average) were 25% off, and 100% had the right sign. So rev-vdW-DF2 missed our pass mark (0.2 eV and 25%, with differences under 50% off and 85% right in sign). Trends between faces are barely tested. No measured case had a halogen, a precursor or a large ligand, or was on Mo or a compound.", "A random 75 early fragments were searched again, about three times as hard and from another seed. In rev-vdW-DF2 that found a state over 0.1 eV lower (3% of a mean formation energy) in 6 of them, by at most 0.8 eV. The larger ones among them had had about 50 to 65 starts on PET-MAD, where later ones have 112."], "first_starts_that_became_something_else_on_PET-MAD": {"cyclo[CCCH(C)CCHCH2]*": 3, "CHCCCCH2CHC*": 3, "cyclo[CCCH2CHCCCH]*": 2, "CHCCH2CCCHC*": 1}, "formation_energy_eV": {"reaction": "7 CH4(g) → CCHCH2CCCHC* + 12 H2(g)", "rev-vdW-DF2": 6.92, "r²SCAN+rVV10": 7.52, "optB88-vdW": 7.23, "RPBE": 9.4, "range": "2.48 eV, 32% of their mean size (0.60 eV without RPBE)", "signs": "agree"}, "in_rev-vdW-DF2": {"bonded": "C to 3 Ir (×2); C to 1 Ir (×2); C to 2 Ir (×2)", "bonds_to_the_slab_Å": {"C1–Ir(s)": [1.99, 1.99, 2.15], "C2–Ir(s)": [2.21], "C4–Ir(s)": [2.06, 2.2], "C5–Ir(s)": [2.02, 2.3], "C9–Ir(s)": [2.22], "C11–Ir(s)": [1.99, 2.03, 2.13]}, "own_bonds_Å": {"C1–C2": 1.45, "C2–C4": 1.43, "C4–C5": 1.4, "C5–C6": 1.51, "C6–C9": 1.53, "C9–C11": 1.42}, "bader_charge_e": -0.89, "bader_charges_e": {"C1": -0.36, "C2": -0.01, "C4": -0.23, "C5": -0.15, "C6": 0.08, "C9": -0.06, "C11": -0.37}, "work_function_eV": {"clean": 5.75, "with_it": 4.65}, "d_band_centre_of_the_bonded_atoms_when_clean_eV": -2.13, "largest_move_of_a_slab_atom_Å": 0.2, "wavenumbers_cm-1": "153 238 280 317 326 384 409 421 446 489 513 531 562 616 708 815 821 871 904 964 1082 1125 1152 1209 1234 1260 1340 1394 1472 2907 2963 3033 3064", "poses_and_their_eV_above_it_on_the_structures_mesh": [["C to 3 Ir (×2); C to 1 Ir (×2); C to 2 Ir (×2)", 0.0], ["C to 3 Ir (×2); C to 1 Ir (×2); C to 2 Ir (×2)", 0.07], ["C to 3 Ir (×2); C to 1 Ir (×2); C to 2 Ir (×2)", 0.25], ["C to 3 Ir (×2); C to 1 Ir (×3); C to 2 Ir", 0.34], ["C to 3 Ir (×2); C to 1 Ir (×4)", 0.6]], "structure_Å": "C1 0.00 0.00 1.29; C2 0.24 1.13 2.17; H3 -0.43 1.42 2.98; C4 1.32 1.93 1.72; C5 1.92 3.20 1.75; C6 2.79 3.84 2.80; H7 3.13 3.08 3.52; H8 2.17 4.57 3.36; C9 4.01 4.53 2.19; H10 4.95 4.33 2.71; C11 3.96 5.67 1.35; Ir(s) -1.48 -0.64 0.12; Ir(s) -0.14 1.77 0.09; Ir(s) 1.36 -0.74 0.04; Ir(s) 2.68 1.69 0.19; Ir(s) 1.27 4.11 0.07; Ir(s) 4.12 4.00 0.04; Ir(s) 2.63 6.48 0.11; Ir(s) 5.40 6.39 0.12"}, "run_times": ["a search for a fragment's poses with the learned potential PET-MAD (107 atoms): 575 s on 16 vCPUs (AMD EPYC).", "relaxations with a learned potential, and not DFT (107 atoms): 9 s on one shared H100.", "rev-vdW-DF2 relaxation of a slab, 6 runs (96 to 107 atoms): 58 to 180 s each on 16 vCPUs (AMD EPYC).", "rev-vdW-DF2 single point on a slab, with a search for lower electronic states, 3 runs (96 to 107 atoms): 30 to 740 s each on 16 vCPUs (AMD EPYC).", "r²SCAN+rVV10 single point on a slab, with a search for lower electronic states, 2 runs (96 to 107 atoms): 206 to 366 s each on 16 vCPUs (AMD EPYC).", "optB88-vdW single point on a slab, with a search for lower electronic states, 2 runs (96 to 107 atoms): 52 to 127 s each on 16 vCPUs (AMD EPYC).", "RPBE single point on a slab, with a search for lower electronic states, 2 runs (96 to 107 atoms): 39 to 73 s each on 16 vCPUs (AMD EPYC).", "rev-vdW-DF2 force constants of an adsorbate by finite differences in the DFT code, 2 runs (107 atoms): 1,040 to 1,298 s each on 16 vCPUs (AMD EPYC)."]}